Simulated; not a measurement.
{"formula": "C16H19CrS2", "space_group": "P-1", "property": "orbital make-up of the electronic states", "method": {"name": "r²SCAN+rVV10, with Löwdin's projections of the states", "program": "our DFT code", "known_error": "In our tests on 61 crystals, our DFT code and VASP agreed within 0.05 eV on a centre and 1 point on a share nine times in ten, but another choice of orbitals often changes a share by 10 to 60% of itself, and typically moves a centre by 0.1 eV, or by 0.3 for an early metal's d and 0.7 for a metal's p."}, "notes": ["Our DFT code projects the states on free atoms' orbitals, made orthogonal by Löwdin's method, and our own script averages over energy, so counts and shares are approximate.", "A shell's centre is the mean energy of the middle 80% of its filled states, over all its element's atoms, and its marks are the means around their 10% and 90% points. Its count includes its share of the bonds, so a formally empty shell has one too.", "Energies are from the valence-band top, and states are counted down to −12 eV, or −17 for Cr 3d, C 2p and S 3p. A shell may have gaps between its marks, so its centre is a mean and needn't be a level. Weight in a distant band can pull a mark far out, and the centre too.", "The shares of the highest filled and the lowest empty state are means over any states that are degenerate with them. Those within 0.3 eV can differ, since a flatter band nearby can outweigh that state.", "The rest of the states lies in shells that aren't named, such as most elements' outer s, or in no orbital, as between the atoms. Most metals' empty p shells aren't projected on, so their neighbours' counts and shares take in part of that weight.", "The remaining notes are on the crystal's structure and ground state.", "Without a U, the gap in r²SCAN+rVV10 of a compound with moments on an open d shell can be several times too narrow.", "r²SCAN+rVV10 can choose the wrong magnetic order, or give one to a crystal that really has none."], "structure": {"cell": {"a": 7.923, "b": 10.239, "c": 10.584, "alpha": 62.75, "beta": 70.75, "gamma": 81.31}, "sites": [["Cr", "2i", 0.0608, 0.0854, 0.0643], ["C", "2i", 0.0105, 0.7928, 0.798], ["C", "2i", 0.0678, 0.7058, 0.9273], ["C", "2i", 0.0852, 0.3326, 0.9459], ["C", "2i", 0.0835, 0.4342, 0.7911], ["C", "2i", 0.0866, 0.2168, 0.6481], ["C", "2i", 0.106, 0.3369, 0.5086], ["C", "2i", 0.1248, 0.8604, 0.6402], ["C", "2i", 0.1804, 0.1977, 0.1542], ["C", "2i", 0.2391, 0.2716, 0.9961], ["C", "2i", 0.2403, 0.1606, 0.6946], ["C", "2i", 0.2527, 0.6566, 0.9338], ["C", "2i", 0.2722, 0.3999, 0.4185], ["C", "2i", 0.2959, 0.1279, 0.254], ["C", "2i", 0.4081, 0.2215, 0.6015], ["C", "2i", 0.4243, 0.3418, 0.464], ["C", "2i", 0.4281, 0.2925, 0.9], ["H", "2i", -0.0124, 0.3824, 0.4735], ["H", "2i", 0.0284, 0.5895, 0.2336], ["H", "2i", 0.0679, 0.5474, 0.7782], ["H", "2i", 0.0853, 0.9742, 0.583], ["H", "2i", 0.1118, 0.8022, 0.579], ["H", "2i", 0.206, 0.4275, 0.7083], ["H", "2i", 0.2404, 0.0234, 0.3452], ["H", "2i", 0.2658, 0.8603, 0.6319], ["H", "2i", 0.2628, 0.5376, 0.9706], ["H", "2i", 0.2855, 0.68, 0.0138], ["H", "2i", 0.2825, 0.4951, 0.3126], ["H", "2i", 0.3062, 0.1996, 0.3026], ["H", "2i", 0.3527, 0.7098, 0.8263], ["H", "2i", 0.4306, 0.1076, 0.1943], ["H", "2i", 0.4395, 0.308, 0.7886], ["H", "2i", 0.4453, 0.61, 0.6064], ["H", "2i", 0.4844, 0.3904, 0.8881], ["H", "2i", 0.5121, 0.1994, 0.9467], ["H", "2i", 0.4746, 0.8242, 0.3614], ["S", "2i", 0.1268, 0.8537, 0.2372], ["S", "2i", 0.2222, 0.0131, 0.8733]], "relaxed_in": "r²SCAN+rVV10", "starting_structure": "a measured one from the Crystallography Open Database"}, "values": {"filled_shells": {"Cr 3d": {"electrons_per_atom": 4.7, "centre_eV": -1.74, "lower_mark_eV": -5.4, "upper_mark_eV": -0.3}, "C 2p": {"electrons_per_atom": 3.2, "centre_eV": null, "lower_mark_eV": null, "upper_mark_eV": -2.2}, "H 1s": {"electrons_per_atom": 0.7, "centre_eV": -5.82, "lower_mark_eV": -9.8, "upper_mark_eV": -3.6}, "S 3p": {"electrons_per_atom": 4.4, "centre_eV": -2.88, "lower_mark_eV": -6.4, "upper_mark_eV": -0.5}}, "shares_within_0.3_eV_of_the_valence_band_top_percent": {"S 3p": 40, "Cr 3d": 31, "C 2p": 24, "H 1s": 1, "the rest": 3}, "shares_within_0.3_eV_of_the_conduction_band_bottom_percent": {"Cr 3d": 57, "C 2p": 25, "S 3p": 8, "H 1s": 3, "the rest": 6}, "shares_of_the_highest_filled_state_percent": {"S 3p": 49, "C 2p": 25, "Cr 3d": 23, "the rest": 3}, "shares_of_the_lowest_empty_state_percent": {"Cr 3d": 57, "C 2p": 27, "S 3p": 8, "H 1s": 3, "the rest": 5}}, "ground_state": {"method": "r²SCAN+rVV10", "program": "our DFT code", "energy_above_hull_meV_per_atom": 120, "magnetic_order": "antiferromagnetic"}, "notes_on_the_results": {"notes": ["Part of C 2p lies far down, among the s bands, which pull its lower mark down to −11.6 eV, and can pull its centre too, which comes out at −5.88 eV, so neither is given as a value."]}, "run_times": {"this_property": ["Our DFT code, r²SCAN+rVV10 single point with density of states (76 atoms, 36 k-points, 336-point k-mesh for the density of states, spin-polarised): 15 min on 16 vCPUs (AMD EPYC)."]}}